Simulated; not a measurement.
{"formula": "La4Ga3Ge", "space_group": "Pmm2", "property": "relaxed structure and formation energy", "method": {"name": "r²SCAN", "program": "dft", "known_error": "On alloys and other crystals with few anions or none in our tests, it missed measured formation enthalpies by 0.05 eV per atom and volumes by 1.5% on average. Its competing phases and elements may have used any of our builds. Put on one zero, their energies agreed within 0.13 meV per atom in nine of ten, but about one magnetic run in fifty ended in another state."}, "notes": ["A learned potential took the relaxation's first steps, and DFT finished it. No distortion of lower symmetry was looked for, except any that an order of spins or orbitals brings, so the crystal may be unstable against one.", "The hull is built from a list of measured and predicted phases of these elements, in the same method. Most of those were relaxed by a learned potential and then loosely by DFT, which in a few left the potential's cell as it was.", "The states at the Fermi level are averaged over about 0.1 eV.", "A label such as La1 counts that element's sites, in the structure's order.", "The formation energy is relative to double hcp La, α-Ga and diamond Ge.", "Our list of phases has no other structure of this formula, so none was compared.", "r²SCAN can give a metal moments that are too large, or that the real one lacks, and can choose the wrong order."], "caution": "Some of these results are doubtful; see the notes after them.", "structure": {"cell": {"a": 4.216, "b": 4.581, "c": 11.538}, "sites": [["La", "1a", 0, 0, 0], ["La", "1b", 0, 0.5, 0.5025], ["La", "1c", 0.5, 0, 0.2806], ["La", "1d", 0.5, 0.5, 0.7839], ["Ga", "1a", 0, 0, 0.7088], ["Ga", "1b", 0, 0.5, 0.2101], ["Ga", "1c", 0.5, 0, 0.5736], ["Ge", "1d", 0.5, 0.5, 0.0719]], "relaxed_in": "r²SCAN", "before_relaxation": {"source": "a calculated one from the Alexandria database", "space_group": "Pmm2", "cell": {"a": 4.203, "b": 4.559, "c": 11.592}, "sites": [["La", "1a", 0, 0, 0], ["La", "1b", 0, 0.5, 0.5], ["La", "1c", 0.5, 0, 0.2817], ["La", "1d", 0.5, 0.5, 0.7817], ["Ga", "1a", 0, 0, 0.71], ["Ga", "1b", 0, 0.5, 0.2104], ["Ga", "1c", 0.5, 0, 0.5721], ["Ge", "1d", 0.5, 0.5, 0.0685]]}}, "values": {"formation_energy_eV_per_atom": -0.775, "energy_above_hull_meV_per_atom": 15, "cohesive_energy_eV_per_atom": 4.29, "band_gap_eV": 0.0, "states_at_fermi_level_per_eV_per_atom": 0.62, "unenhanced_sommerfeld_coefficient_mJ_per_K2_per_mol_of_atoms": 1.45, "density_g_per_cm3": 6.24, "volume_Å3_per_atom": 27.85, "magnetic_order": "ferromagnetic", "kind_of_order_is_decided_in_this_method": false, "net_moment_μB_per_formula_unit": 1.41, "dimensions_of_bonding": 3, "is_polar": true, "nearest_neighbours_Å": {"Ga–Ga": 2.62, "Ga–Ge": 2.64, "La–Ga": 3.22, "La–Ge": 3.22}, "neighbours": {"La1": "4 Ge at 3.22 Å, 3 Ga (2 at 3.34 and 1 at 3.36 Å) and 6 La (2 at 3.86 and 4 at 3.99 Å)", "La2": "7 Ga (4 at 3.22, 2 at 3.30 and 1 at 3.37 Å) and 6 La (2 at 3.87 and 4 at 4.03 Å)", "La3": "5 Ga (4 at 3.22 and 1 at 3.38 Å), 2 Ge at 3.32 Å and 6 La (2 at 3.86 and 4 at 4.03 Å)", "La4": "6 Ga (4 at 3.23 and 2 at 3.34 Å), 1 Ge at 3.32 Å and 6 La (2 at 3.87 and 4 at 3.99 Å)", "Ga1 and Ga3": "2 Ga at 2.62 Å (107° apart) and 7 La at 3.22 to 3.38 Å", "Ga2": "2 Ge at 2.64 Å (106° apart) and 7 La (4 at 3.22, 2 at 3.34 and 1 at 3.37 Å)", "Ge": "2 Ga at 2.64 Å (106° apart) and 7 La (4 at 3.22 and 3 at 3.32 Å)"}, "lowest_mixture_of_other_formulas": [{"formula": "LaGa", "space_group": "Cmcm", "share_of_atoms": 0.5, "formation_energy_eV_per_atom": -0.69, "structure_is_from": "the Materials Project"}, {"formula": "La4Ge3", "space_group": "I-43d", "share_of_atoms": 0.292, "formation_energy_eV_per_atom": -0.974, "structure_is_by_analogy": true}, {"formula": "La2Ga3", "space_group": "Cmcm", "share_of_atoms": 0.208, "formation_energy_eV_per_atom": -0.768, "structure_is_from": "Alexandria"}], "energy_above_that_mixture_meV_per_atom": 15}, "notes_on_the_results": {"notes": ["Another state ties with parallel spins, which are shown by convention.", "The relaxed crystal is itself among the listed phases, one from Alexandria.", "The magnetic order is undecided, since the lowest states are too close to rank with confidence."]}, "run_times": {"relaxation_and_ground_state": ["The learned potential PET-MAD, first guess at the structure, which DFT may not use (8 atoms): 10 s on 4 vCPUs (AMD EPYC).", "r²SCAN single point, 4 runs (8 atoms): from 14 s (168 k-points, light settings) to 45 s (168 k-points, spin-polarised, light settings) on 4 vCPUs (AMD EPYC), summing to 2.3 min.", "r²SCAN single point, 11 runs (spin-polarised): from 14 s (16 atoms, 72 k-points, light settings) to 96 s (16 atoms, 216 k-points) on 16 vCPUs (AMD EPYC), summing to 6.3 min.", "r²SCAN relaxation (8 atoms, 160 k-points, spin-polarised, 5 steps): 35 s on 16 vCPUs (AMD EPYC).", "r²SCAN single point with band energies (8 atoms, 432 k-points, bands at 186 k-points, spin-polarised): 61 s on 16 vCPUs (AMD EPYC).", "Together these used 2.3 vCPU-hours."]}}